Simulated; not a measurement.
{"formula": "IrCu4Zn5", "space_group": "P4/mmm", "property": "Mössbauer parameters", "of": {"nucleus": "193Ir"}, "method": {"name": "r²SCAN", "program": "dft", "known_error": "These runs use's own PAW data, which differ from the ground state's."}, "notes": ["Spin–orbit coupling is left out, which can move the gradients at and beside Ir. In our tests it moved some heavy elements' by next to nothing, and Bi's in Bi₂Se₃ by over half."], "values": {"sites": {"Ir": {"isomer_shift_mm_per_s": -1.01, "quadrupole_splitting_mm_per_s": 1.35, "Vzz_1e21_V_per_m2": 8.75, "asymmetry": 0, "Vzz_axis": "along c"}}}, "structure": {"cell": {"a": 2.988, "c": 14.204}, "sites": [["Ir", "1a", 0, 0, 0], ["Cu", "2g", 0, 0, 0.204], ["Cu", "2g", 0, 0, 0.401], ["Zn", "1d", 0.5, 0.5, 0.5], ["Zn", "2h", 0.5, 0.5, 0.1049], ["Zn", "2h", 0.5, 0.5, 0.3034]], "relaxed_in": "r²SCAN", "starting_structure": "a calculated one from the Alexandria database"}, "ground_state": {"method": "r²SCAN", "program": "dft", "energy_above_hull_meV_per_atom": 37, "magnetic_order": "none"}, "notes_on_the_results": {"notes": ["The parameters are for atoms at rest. Velocities are for the γ ray of 73 keV. The splitting has the sign of eQVzz, for the ground level's tabulated quadrupole moment Q of +751 mb (Stone, IAEA, INDC(NDS)-0833, 2021).", "By Löwdin's projections in the DFT code, Ir's d orbitals hold 8.53 electrons, and dxy + dx²−y² − (dxz + dyz)/2 − dz² is −0.08, with z along the axis of Vzz. These counts move charge from anions to cations, so they compare only between sites with like neighbours, and to about 0.03 electron. A positive imbalance makes Vzz more positive, but uneven p orbitals, which aren't counted, often outweigh it.", "The isomer shift is against Ir metal, from the density at the nucleus by a straight line that is fitted to the measured shifts of 7 sites. So few sites make the known error itself unsure, and five of them are complex ions, which we calculated in salts of our own choice."]}, "run_times": {"this_property": ["r²SCAN single point with electric field gradients (10 atoms, 2,888 k-points): 77 s on 4 vCPUs (Intel Xeon).", "r²SCAN single point with electric field gradients on a coarser k-mesh as a check (10 atoms, 1,452 k-points): 42 s on 4 vCPUs (Intel Xeon).", "r²SCAN single point (10 atoms, 676 k-points): 30 s on 4 vCPUs (AMD EPYC).", "Together these used 9.9 vCPU-minutes."]}}